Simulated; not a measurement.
{"formula": "ZnInGaO4", "crystal": "ordered InGaZnO4", "space_group": "R3m", "property": "how much a point defect lowers the lattice thermal conductivity", "of": {"defect": "a vacancy on O's site", "site": "3a (0, 0, 0.3548)", "charge": 0, "unpaired_electrons": 0, "masses_amu": {"O": 16.0}, "1e20_per_cm3_as_percent_of_the_atoms": 0.12}, "series": ["Defects on O's site in ordered InGaZnO4, at a charge of 0, as scatterers of heat", "A vacancy on O's site in ordered InGaZnO4, at 3a (0, 0, 0.3548), at each charge, as a scatterer of heat", "A vacancy on O's site in different crystals, at a charge of 0, as a scatterer of heat"], "method": {"programs": "VASP 6.6.1 for the forces, phono3py 4.13 for three-phonon scattering and the Boltzmann equation, FourPhonon 1.3 for four-phonon scattering, and our own scripts for the sum over the three lowest branches, isotope scattering (by Tamura's formula), relaxations, force constants and T-matrix", "steps": ["The defect was relaxed in r²SCAN from only 3 starting structures, which ended within 0.01 eV of each other, and the lowest was kept, so a lower structure may have been missed. Its charge and spin were chosen to give a closed shell, and we haven't checked that this charge is the stable one at any Fermi level.", "It was relaxed in r²SCAN in supercells of 63 and 175 sites, and from r²SCAN's structure in HSE06 and in PBEsol in 63, each at that method's own lattice constants. Its distances and stretching constants are given for the large supercell in r²SCAN, and for the small one in the other two.", "In each of those, force constants were calculated for the first neighbours of the vacant site, and for any far-moved or spin-bearing atoms and their neighbours, by moves of ±0.02 Å, with symmetry used for equivalent atoms. In r²SCAN's small supercell that was done for the nearest 16 atoms, out to about the second neighbours, and every method takes the outer ones' part from there. HSE06 and PBEsol take the change from the small supercell to the large one from r²SCAN. Further out, to about 9 Å, the change in the force constants comes from the defect's strain and the pure crystal's third-order constants.", "Each phonon's rate of scattering is the T-matrix's, which holds to all orders for one defect in an endless crystal (after Mingo and others, 2010). It's averaged over the defect's orientations, multiplied by the concentration, and added to the phonon's other rates. A rate that is given for a frequency is a weighted mean over the phonons within about 12% of it, each scaled to it as the fourth power (or within about 20% and as the square, for the pure crystal's). So near a sharp resonance it can be far from the rate at that very frequency. Mass and bonds interfere, so their separate parts don't add up to the whole. A resonance here is a frequency at which one scattering channel's phase shift rises through an odd multiple of π/2, where that channel scatters as strongly as it can. It may be sharp or very broad, and is counted only if the shift goes on by at least 0.1π before it falls back. The shifts are found with the crystal's spectrum smoothed over about 0.2% of its highest frequency, so a resonance that needs a sharper feature of that spectrum, such as a flat band's edge, isn't counted. In 200 tests on coarser grids of frequencies and wavevectors, 96% gave the same result within 3%. In the others the lowest resonance moved by up to 60%, or was found on only one grid.", "The pure crystal was relaxed in each method, at 0 K and with no thermal expansion. HSE06's was relaxed in r²SCAN with the hybrid's change in the forces and stress added, as found in a supercell of 63 atoms.", "Its harmonic force constants come from moving each atom by ±0.02 Å, in r²SCAN in a supercell of 224 atoms. HSE06's and PBEsol's are those, plus the method's own difference from r²SCAN in 63 atoms. Each supercell has one k-point, away from Γ, and a cutoff of 420 eV. The dipoles' long-range part has VASP's Born charges in PBEsol, and the electronic permittivity in r²SCAN from our DFT code. It's multiplied by 1.07 in HSE06 and 0.89 in PBEsol, as fitted to their distant force constants.", "Its third- and fourth-order constants were fitted to the forces in small, randomly shaken supercells, in r²SCAN and in PBEsol. HSE06 has no fit of its own. It takes r²SCAN's, with the third order multiplied by 0.97, the ratio of the two methods' cubic forces in one shaken supercell.", "The conductivity is the lattice's alone, with three-phonon, four-phonon and natural isotope scattering, and is a mean over directions unless one is named. Relaxation times were summed over a mesh of 4,761 wavevectors, except in the three lowest branches, which our own script summed over 6,000 distinct ones that crowd towards Γ. There the three- and four-phonon rates are interpolated, with the three-phonon ones near Γ calculated on meshes two and four times as fine. For longer waves than were calculated, both are taken to fall as the square of the frequency. What the full solution of the Boltzmann equation adds to the relaxation times' result was taken from a mesh of 729 wavevectors, and the tunnelling between branches was added."], "known_error": "This method missed our pass mark against measurements at 300 K. For 11 impurities that give few free carriers, r²SCAN's added thermal resistivity is typically off by a factor of 1.6, either way, where the mark was 1.5. The worst three are off by 2.5 to 3, and the conductivity itself typically by 22%. Of 21 pairs of their samples that differ clearly, 15 are in the right order. A twelfth impurity gave no result. No oxide is in that check. The change in the force constants is cut off beyond the nearest atoms, in every method alike. Against r²SCAN's own forces for a frozen sound wave, on ten dopants, that put the bonds' part of the scattering off by about 10% in the middle of the acoustic band, and by a typical factor of 1.5 (2.7 at worst) at the lowest frequencies tested, either way. Against published calculations of 12 defects, r²SCAN's added resistivity is within 40% for nine. For three shallow dopants it's about two to four times smaller than theirs, which we haven't explained."}, "results": {"r²SCAN": {"mean_conductivity_at_300_K_W_per_m_K": {"pure": 24.6, "1e17 per cm³": 24.6, "1e18 per cm³": 24.5, "1e19 per cm³": 23.8, "1e20 per cm³": 19.6, "1e21 per cm³": 11.9}, "defects_per_cm3_that_lower_it_by": {"a tenth": 3.5e+19, "half": 8.6e+20}, "with_1e20_defects_per_cm3": {"fall_at_300_K_percent": 21, "added_thermal_resistivity_at_300_K_m_K_per_kW": 11, "other_conductivities_W_per_m_K": {"across c, at 300 K": {"pure": 27.8, "with_defects": 21.8}, "along c, at 300 K": {"pure": 18.2, "with_defects": 15.2}, "at 200 K": {"pure": 43.5, "with_defects": 31.2}, "at 400 K": {"pure": 17.2, "with_defects": 14.5}, "at 600 K": {"pure": 10.6, "with_defects": 9.44}, "with boundaries that limit free paths to 20 nm, at 300 K": {"pure": 5.76, "with_defects": 4.85}, "with boundaries that limit free paths to 100 nm, at 300 K": {"pure": 10.4, "with_defects": 7.93}, "with boundaries that limit free paths to 1000 nm, at 300 K": {"pure": 17.0, "with_defects": 12.6}}, "below_which_half_of_the_heat_is_carried_by_relaxation_times_at_300_K": {"frequency_THz": {"pure": 1.7}, "free_path_nm": {"pure": 180}}, "mean_scattering_rates_of_phonons_at_300_K_per_ns": {"0.5 THz": {"by_the_defects": 0.031, "in_the_pure_crystal": 1.8}, "1 THz": {"by_the_defects": 0.59, "in_the_pure_crystal": 8.0}, "1.5 THz": {"by_the_defects": 4.4, "in_the_pure_crystal": 21}, "2 THz": {"by_the_defects": 48, "in_the_pure_crystal": 37}, "3 THz": {"by_the_defects": 67, "in_the_pure_crystal": 130}, "4 THz": {"by_the_defects": 75, "in_the_pure_crystal": 170}}}, "lowest_resonance": {"frequency_THz": 2.3}, "the_neighbours_of_the_empty_site": [{"to": "3 Zn", "distance_Å": 1.72}, {"to": "1 Ga", "distance_Å": 2.25}], "O's_neighbours_in_the_pure_crystal": [{"to": "1 Ga", "distance_Å": 1.97, "stretching_constant_eV_per_Å2": 5.3}, {"to": "3 Zn", "distance_Å": 2.0, "stretching_constant_eV_per_Å2": 4.9}]}, "HSE06": {"mean_conductivity_at_300_K_W_per_m_K": {"pure": 25.5, "1e17 per cm³": 25.5, "1e18 per cm³": 25.4, "1e19 per cm³": 24.7, "1e20 per cm³": 20.5, "1e21 per cm³": 12.4}, "defects_per_cm3_that_lower_it_by": {"a tenth": 3.7e+19, "half": 9.1e+20}, "with_1e20_defects_per_cm3": {"fall_at_300_K_percent": 20, "added_thermal_resistivity_at_300_K_m_K_per_kW": 9.6, "other_conductivities_W_per_m_K": {"across c, at 300 K": {"pure": 28.7, "with_defects": 22.7}, "along c, at 300 K": {"pure": 19.1, "with_defects": 16.0}, "at 200 K": {"pure": 44.8, "with_defects": 32.4}, "at 400 K": {"pure": 17.8, "with_defects": 15.0}, "at 600 K": {"pure": 11.0, "with_defects": 9.84}, "with boundaries that limit free paths to 20 nm, at 300 K": {"pure": 5.88, "with_defects": 4.97}, "with boundaries that limit free paths to 100 nm, at 300 K": {"pure": 10.7, "with_defects": 8.22}, "with boundaries that limit free paths to 1000 nm, at 300 K": {"pure": 17.4, "with_defects": 13.1}}, "below_which_half_of_the_heat_is_carried_by_relaxation_times_at_300_K": {"frequency_THz": {"pure": 1.7}, "free_path_nm": {"pure": 180}}, "mean_scattering_rates_of_phonons_at_300_K_per_ns": {"0.5 THz": {"by_the_defects": 0.032, "in_the_pure_crystal": 1.7}, "1 THz": {"by_the_defects": 0.57, "in_the_pure_crystal": 8.2}, "1.5 THz": {"by_the_defects": 3.7, "in_the_pure_crystal": 20}, "2 THz": {"by_the_defects": 31, "in_the_pure_crystal": 35}, "3 THz": {"by_the_defects": 62, "in_the_pure_crystal": 120}, "4 THz": {"by_the_defects": 74, "in_the_pure_crystal": 170}}}, "lowest_resonance": {"frequency_THz": 4.0}, "the_neighbours_of_the_empty_site": [{"to": "2 Zn", "distance_Å": 1.76}, {"to": "1 Zn", "distance_Å": 1.78}, {"to": "1 Ga", "distance_Å": 2.22}], "O's_neighbours_in_the_pure_crystal": [{"to": "1 Ga", "distance_Å": 1.97, "stretching_constant_eV_per_Å2": 4.7}, {"to": "3 Zn", "distance_Å": 2.0, "stretching_constant_eV_per_Å2": 4.9}]}, "PBEsol": {"mean_conductivity_at_300_K_W_per_m_K": {"pure": 23.3, "1e17 per cm³": 23.3, "1e18 per cm³": 23.2, "1e19 per cm³": 22.2, "1e20 per cm³": 17.8, "1e21 per cm³": 10.6}, "defects_per_cm3_that_lower_it_by": {"a tenth": 2.6e+19, "half": 7e+20}, "with_1e20_defects_per_cm3": {"fall_at_300_K_percent": 24, "added_thermal_resistivity_at_300_K_m_K_per_kW": 13, "other_conductivities_W_per_m_K": {"across c, at 300 K": {"pure": 26.2, "with_defects": 19.6}, "along c, at 300 K": {"pure": 17.5, "with_defects": 14.1}, "at 200 K": {"pure": 41.0, "with_defects": 28.0}, "at 400 K": {"pure": 16.3, "with_defects": 13.2}, "at 600 K": {"pure": 10.2, "with_defects": 8.8}, "with boundaries that limit free paths to 20 nm, at 300 K": {"pure": 5.48, "with_defects": 4.53}, "with boundaries that limit free paths to 100 nm, at 300 K": {"pure": 9.81, "with_defects": 7.21}, "with boundaries that limit free paths to 1000 nm, at 300 K": {"pure": 16.0, "with_defects": 11.3}}, "below_which_half_of_the_heat_is_carried_by_relaxation_times_at_300_K": {"frequency_THz": {"pure": 1.6}, "free_path_nm": {"pure": 190}}, "mean_scattering_rates_of_phonons_at_300_K_per_ns": {"0.5 THz": {"by_the_defects": 0.042, "in_the_pure_crystal": 1.9}, "1 THz": {"by_the_defects": 0.91, "in_the_pure_crystal": 8.4}, "1.5 THz": {"by_the_defects": 8.3, "in_the_pure_crystal": 22}, "2 THz": {"by_the_defects": 72, "in_the_pure_crystal": 40}, "3 THz": {"by_the_defects": 85, "in_the_pure_crystal": 120}, "4 THz": {"by_the_defects": 70, "in_the_pure_crystal": 190}}}, "lowest_resonance": {"frequency_THz": 2.1}, "the_neighbours_of_the_empty_site": [{"to": "2 Zn", "distance_Å": 1.76}, {"to": "1 Zn", "distance_Å": 1.78}, {"to": "1 Ga", "distance_Å": 2.23}, {"to": "2 O", "distance_Å": 2.6}], "O's_neighbours_in_the_pure_crystal": [{"to": "1 Ga", "distance_Å": 1.97, "stretching_constant_eV_per_Å2": 4.8}, {"to": "3 Zn", "distance_Å": 2.0, "stretching_constant_eV_per_Å2": 4.7}]}}, "agreement": "At 300 K, 1e20 of these defects per cm³ lower the mean conductivity by 21% in r²SCAN, 20% in HSE06 and 24% in PBEsol. So the methods roughly agree on the added resistivity, whose largest value is 1.39 times the smallest. The lowest resonance is at 2.3 THz in r²SCAN, 4.0 THz in HSE06 and 2.1 THz in PBEsol.", "structure": {"host": {"cell_in_Å": {"r²SCAN": {"a": 3.317, "c": 25.809}, "HSE06": {"a": 3.313, "c": 25.837}, "PBEsol": {"a": 3.317, "c": 25.791}}, "sites_in_r²SCAN": [["Zn", "3a", 0.0, 0.0, -0.0004], ["In", "3a", 0.0, 0.0, 0.2153], ["Ga", "3a", 0.0, 0.0, 0.4313], ["O", "3a", 0.0, 0.0, 0.0973], ["O", "3a", 0.0, 0.0, 0.3548], ["O", "3a", 0.0, 0.0, 0.507], ["O", "3a", 0.0, 0.0, 0.9232]], "starting_structure": "a calculated one from the Materials Project"}, "nearby_atoms_in_r²SCAN_in_Å_from_the_empty_site_with_x_along_a_and_y_in_the_plane_of_a_and_b": [["Zn", -1.41, 0.81, -0.54], ["Zn", 0.0, -1.63, -0.54], ["Zn", 1.41, 0.81, -0.54], ["Ga", 0.0, 0.0, 2.24], ["O", -1.58, 0.91, 1.92], ["O", 0.0, -1.83, 1.92], ["O", 1.58, 0.91, 1.92], ["O", -1.65, 0.95, -2.54], ["O", 0.0, -1.91, -2.54], ["O", 1.65, 0.95, -2.54], ["O", 1.6, -2.82, 0.0], ["O", 1.64, 2.8, 0.0], ["O", -1.64, 2.8, 0.0], ["O", 3.24, 0.02, 0.0], ["O", -3.24, 0.02, 0.0], ["O", -1.6, -2.82, 0.0]]}, "notes": {"on all the methods": ["These values are for this defect alone, spread at random, with no clusters or precipitates. The higher concentrations may be far more than the crystal can dissolve.", "In r²SCAN the defect has less symmetry in the small supercell than in the large one. So where HSE06 and PBEsol split neighbours or stiffnesses that are alike in r²SCAN, that's probably their small supercell's doing.", "Spin–orbit coupling is left out.", "In r²SCAN, the added resistivity at 1e20 per cm³ changes by 0.18% without the finest mesh of wavevectors, by relaxation times, and by 3.1% if the second neighbours' own force constants come from the strain alone.", "The real material's atoms are disordered, which scatters phonons strongly. This ordered model conducts much better, so a defect lowers its conductivity by a larger share.", "The pure crystal's own force constants and scattering rates were calculated once beforehand, in 1,491 core-hours, which the runs below leave out."]}, "run_times": ["r²SCAN relaxation in VASP, 4 runs (62 atoms): 294 to 1,596 s each on 16 vCPUs (AMD EPYC, Intel Xeon).", "r²SCAN force constants in VASP, 2 runs (62 atoms): 2,426 to 4,427 s each on 16 vCPUs (Intel Xeon).", "the change in the force constants, and the supercell's stability, 4 runs: 2 s each on 4 vCPUs (AMD EPYC, Intel Xeon).", "r²SCAN relaxation in VASP, 2 runs (174 atoms): 1,423 to 2,109 s each on 32 vCPUs (AMD EPYC, Intel Xeon).", "r²SCAN force constants in VASP, 2 runs (174 atoms): 3,005 to 3,457 s each on 32 vCPUs (AMD EPYC).", "the T-matrix, and the Boltzmann equation in phono3py, 3 runs: 214 to 249 s each on 16 vCPUs (AMD EPYC).", "the scattering's phase shifts, for any resonances, 3 runs: 87 to 93 s each on 16 vCPUs (AMD EPYC).", "HSE06 relaxation in VASP (62 atoms): 1,736 s on 16 vCPUs (AMD EPYC).", "HSE06 force constants in VASP, 3 runs (62 atoms): 2,123 to 2,392 s each on 16 vCPUs (AMD EPYC).", "PBEsol relaxation in VASP (62 atoms): 296 s on 16 vCPUs (AMD EPYC).", "PBEsol force constants in VASP (62 atoms): 1,181 s on 16 vCPUs (AMD EPYC)."]}